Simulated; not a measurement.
{"formula": "MgHgSe2", "space_group": "P2_1/m", "property": "orbital make-up of the electronic states", "method": {"name": "r²SCAN+rVV10, with Löwdin's projections of the states", "program": "our DFT code", "known_error": "In our tests on 61 crystals, our DFT code and VASP agreed within 0.05 eV on a centre and 1 point on a share nine times in ten, but another choice of orbitals often changes a share by 10 to 60% of itself, and typically moves a centre by 0.1 eV, or by 0.3 for an early metal's d and 0.7 for a metal's p."}, "notes": ["Our DFT code projects the states on free atoms' orbitals, made orthogonal by Löwdin's method, and our own script averages over energy, so counts and shares are approximate.", "A shell's centre is the mean energy of the middle 80% of its filled states, over all its element's atoms, and its marks are the means around their 10% and 90% points. Its count includes its share of the bonds, so a formally empty shell has one too.", "Energies are from the valence-band top, and states are counted down to −17 eV. A shell may have gaps between its marks, so its centre is a mean and needn't be a level. Weight in a distant band can pull a mark far out, and the centre too.", "The shares of the highest filled and the lowest empty state are means over any states that are degenerate with them. Those within 0.3 eV can differ, since a flatter band nearby can outweigh that state.", "These states are calculated without spin–orbit coupling, which would split Hg 5d and Se 4p.", "The remaining notes are on the crystal's structure and ground state.", "Without spin–orbit coupling, a narrow gap in r²SCAN+rVV10 of a compound of Sb, Te, Hg or Tl can be too wide as well as too narrow."], "caution": "Some of these results are doubtful; see the notes after them.", "values": {"filled_shells": {"Hg 5d": {"electrons_per_atom": 9.9, "centre_eV": -6.73, "lower_mark_eV": -7.2, "upper_mark_eV": -5.8}, "Se 4p": {"electrons_per_atom": 5.1, "centre_eV": -2.3, "lower_mark_eV": -5.2, "upper_mark_eV": -0.8}}, "shares_within_0.3_eV_of_the_valence_band_top_percent": {"Se 4p": 87, "Hg 5d": 7, "the rest": 6}, "shares_within_0.3_eV_of_the_conduction_band_bottom_percent": {"Se 4p": 28, "Hg 5d": 4, "the rest": 68}, "shares_of_the_highest_filled_state_percent": {"Se 4p": 88, "Hg 5d": 6, "the rest": 6}, "shares_of_the_lowest_empty_state_percent": {"Se 4p": 22, "Hg 5d": 4, "the rest": 74}}, "structure": {"cell": {"a": 4.024, "b": 6.781, "c": 7.113, "beta": 91.62}, "sites": [["Mg", "2a", 0, 0, 0], ["Hg", "2e", 0.3893, 0.25, 0.4735], ["Se", "2e", 0.5055, 0.25, 0.1281], ["Se", "2e", 0.9332, 0.25, 0.709]], "relaxed_in": "r²SCAN+rVV10", "starting_structure": "a calculated one from the Alexandria database"}, "ground_state": {"method": "r²SCAN+rVV10", "program": "our DFT code", "energy_above_hull_meV_per_atom": 52, "magnetic_order": "none"}, "notes_on_the_results": {"notes": ["At the conduction-band bottom the band is so light that few k-points lie near it, so the shares within 0.3 eV of it may be off by 10 points.", "The rest of the states lies in shells that aren't named, such as most elements' outer s, or in no orbital, as between the atoms. At the conduction-band bottom it is so large that the named shells are a poor description. Most metals' empty p shells aren't projected on, so their neighbours' counts and shares take in part of that weight.", "The remaining notes are on the crystal's structure and ground state.", "Another structure of this formula, one from Alexandria in space group Pmn2_1, lies 18 meV per atom below the crystal."]}, "run_times": {"this_property": ["Our DFT code, r²SCAN+rVV10 single point with density of states (8 atoms, 140 k-points, 896-point k-mesh for the density of states): 25 s on 16 vCPUs (AMD EPYC)."]}}